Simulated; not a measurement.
{"material": "amorphous SiO₂/largely crystalline HfO₂ with an oxide layer of 50% Mg and 50% Ti", "family": "dipole layers between amorphous silica and largely crystalline hafnia", "design": {"dopant": "Mg", "codopant": "Ti", "share": 50}, "added_cations_1e14_per_cm2": {"Mg": 3.63, "Ti": 3.63}, "method": "Learned potentials made this structure. NEP89 quenched the two films, and PET-MAD relaxed them, and then, with every mass set to 25 u, melted the middle of the stack at 5000 K, held it at 3200 K for 4.5 ps, cooled it to 1400 K in 9 ps and then to 100 K, and relaxed it. r²SCAN at 500 eV (PAW, Γ point, dipole correction) then relaxed it for up to 12 steps, towards 0.12 eV/Å. Atoms tagged 0 stayed where the potentials put them, and those tagged 2 moved as one body. The undoped stacks' and crystalline oxides' values were calculated beforehand in the DFT code, with the same PAW files. A threshold shift is the vacuum step of a blank, which is the same stack with a layer of HfO₂, less this stack's.", "check_against_measurements": "This method missed its check: for six elements, differences between mean shifts were 0.32 V off, where 0.25 was allowed and predicting no change gives 0.44. That supports a large change's direction, and not its size. The other quantities are unchecked. Measured with Ti alone, in other stacks: about +0.25 V for 1 nm of its oxide (Maeng et al., Applied Physics Letters 96, 082905, 2010).", "limits": "There is no silicon channel, gate metal or fixed charge, and the layer was put at the interface by hand. The potentials have no explicit long-range electrostatics. PET-MAD's energies favour large dipoles more than r²SCAN's do, so it probably exaggerates differences between layers. The slab's free faces can set its gap. The melt's height is fixed by an assumed volume for each oxide, which the added thickness mostly repeats.", "note": "This is one small glass. Its step scatters from glass to glass by 0.6 to 1.2 V, depending on the layer, so only the mean of many is a prediction. A state's shares are as the DFT code divides it among the atoms, and another division would give other shares.", "zero_of_the_shifts": "The blank only adds HfO₂ to HfO₂, which should shift nothing, yet its vacuum step lies 0.26 ± 0.05 V from that of the stack with no layer, for an unknown cause. So the zero of these shifts is unsure by about that much, and those from the blank were mostly more negative than the measured ones. This layer's mean shift is negative from the blank and positive from the stack with no layer, so the calculation doesn't show which way it moves a threshold.", "threshold_shift_of_all_cells_V": {"mean": -0.203, "standard_error": 0.084, "cells": 128, "mean_from_the_stack_with_no_layer": 0.062}, "r2SCAN": {"vacuum_step_hafnia_less_silica_eV": -0.607, "slab_gap_eV": 2.918, "highest_filled_state_shares": {"Si": 0.0, "O": 0.94, "Hf": 0.05, "Ti": 0.01, "Mg": 0.0}, "lowest_empty_state_shares": {"Si": 0.01, "O": 0.18, "Hf": 0.02, "Ti": 0.79, "Mg": 0.0}, "threshold_shift_V": -0.933, "largest_force_left_eV_per_angstrom": 0.111, "dopants": {"Mg": {"effective_coordination_number": 4.21, "oxygen_bond_angstrom": 2.012, "share_of_its_oxygens_on_Si": 0.44, "share_of_its_oxygens_on_Hf": 0.72}, "Ti": {"effective_coordination_number": 4.76, "oxygen_bond_angstrom": 1.905, "share_of_its_oxygens_on_Si": 0.38, "share_of_its_oxygens_on_Hf": 0.56}}, "Si_O_Si_bridges": 40, "oxygens_on_one_Si": 15, "O_O_bonds": 0}, "structure_from_the_learned_potentials": {"cell_angstrom": [10.5, 10.5, 29.0], "elements": "Si O Si O O O O Si Si Si O Si Si O O O O O Si O O O Si Si O O Si O O Si Si O Si O O O O O Si O O Si O O O O O Si Si O O O O Si Si O O O O O O Si Si O O O O Si O Si O O O Hf Hf O Hf Hf O Hf Hf O O O O O O O O O Hf Hf Hf O O O O O O O Hf Hf Hf Hf O O O O Hf O O O Hf O O Hf O O O O O Hf O O O O O Hf O O O O Hf O Hf Hf Hf Hf O O O O O Hf O Ti O Mg O O O O Mg Mg Ti Ti Ti O Mg O O O O O", "tags": "11111001000011011001110101010110000100111000010100101100000111001011101122211121121121111122211112121112121211111212221211212212111211111211122111111111111111111111", "positions_angstrom": [[6.357, 6.591, 9.951], [9.646, 2.905, 14.603], [1.083, 3.528, 10.809], [0.493, 1.924, 16.82], [7.01, 0.728, 9.624], [4.228, 0.771, 6.255], [3.615, 0.023, 8.61], [10.392, 6.151, 10.4], [8.544, 1.323, 6.371], [1.654, 8.799, 6.875], [7.317, 7.693, 6.352], [6.32, 3.353, 6.407], [8.568, 3.999, 11.13], [7.722, 3.225, 10.017], [10.498, 6.438, 8.796], [8.956, 5.414, 10.49], [10.325, 7.517, 11.285], [3.289, 8.769, 6.706], [4.272, 9.977, 7.225], [6.942, 7.881, 10.77], [1.052, 9.282, 12.407], [8.413, 4.228, 12.719], [1.027, 1.058, 6.086], [6.51, 2.289, 9.456], [3.034, 5.487, 8.272], [5.268, 2.775, 10.398], [7.544, 6.204, 6.995], [3.708, 4.91, 10.754], [8.376, 9.32, 8.235], [5.049, 4.154, 11.274], [4.99, 10.334, 13.706], [3.107, 3.1, 7.381], [0.102, 6.146, 7.216], [7.594, 2.522, 5.822], [7.888, 10.376, 5.955], [10.095, 8.069, 14.258], [9.104, 5.886, 6.688], [1.35, 9.315, 8.417], [9.334, 1.333, 11.749], [9.505, 0.328, 10.415], [7.923, 1.593, 12.36], [2.081, 4.222, 7.916], [1.308, 1.248, 7.692], [0.946, 4.78, 6.909], [2.177, 1.953, 5.308], [9.953, 2.908, 11.077], [8.712, 1.345, 8.015], [7.196, 8.433, 12.285], [7.343, 9.203, 6.955], [6.665, 4.953, 6.414], [3.784, 0.184, 12.691], [1.139, 9.95, 5.828], [0.155, 6.198, 19.433], [3.44, 6.168, 9.715], [8.544, 0.18, 9.139], [5.803, 9.532, 7.347], [6.145, 2.661, 7.886], [0.892, 7.412, 6.567], [7.179, 6.339, 8.574], [6.257, 5.248, 10.905], [1.38, 3.499, 9.222], [10.164, 8.478, 12.679], [2.012, 0.276, 8.803], [4.918, 3.121, 5.57], [0.885, 5.093, 11.12], [10.025, 1.533, 5.726], [1.747, 0.307, 10.369], [9.361, 4.429, 14.077], [4.852, 6.944, 9.496], [3.613, 2.255, 6.081], [2.352, 7.179, 10.217], [7.186, 7.078, 13.178], [2.089, 9.551, 21.843], [9.095, 7.879, 22.973], [0.356, 5.443, 21.365], [0.336, 3.556, 20.161], [9.118, 2.496, 20.751], [7.272, 3.325, 17.822], [9.105, 4.453, 21.87], [3.86, 5.116, 17.701], [5.546, 7.641, 19.131], [7.346, 6.634, 23.101], [10.425, 1.028, 12.865], [7.381, 1.003, 20.617], [5.594, 1.487, 22.547], [0.426, 9.977, 16.356], [8.779, 9.508, 17.774], [5.711, 4.432, 17.974], [0.78, 4.953, 16.108], [1.984, 2.66, 11.78], [3.836, 0.152, 22.38], [7.338, 0.151, 22.392], [5.593, 7.888, 22.967], [3.81, 8.676, 19.7], [3.879, 3.454, 20.395], [3.994, 6.062, 19.503], [2.017, 1.17, 18.898], [3.848, 9.074, 23.683], [8.871, 0.266, 15.19], [9.096, 1.483, 22.563], [0.157, 0.378, 18.365], [2.446, 9.722, 15.771], [3.832, 10.473, 18.6], [3.856, 5.446, 21.363], [4.781, 6.982, 17.316], [2.095, 1.487, 22.545], [7.39, 6.334, 19.356], [2.084, 6.98, 21.166], [5.24, 3.499, 14.816], [4.017, 0.946, 20.484], [6.011, 1.75, 18.651], [5.622, 9.59, 18.132], [2.116, 2.504, 20.586], [5.606, 4.46, 21.86], [9.052, 4.201, 17.945], [0.335, 0.149, 22.39], [5.586, 6.98, 21.161], [3.846, 6.632, 23.104], [4.328, 9.271, 14.818], [0.341, 9.069, 23.692], [2.077, 6.312, 17.794], [7.284, 0.071, 18.787], [7.335, 9.072, 23.692], [7.539, 8.048, 15.748], [2.105, 4.457, 21.862], [0.346, 6.628, 23.11], [7.376, 3.527, 20.185], [7.361, 5.444, 21.363], [0.157, 1.005, 20.529], [3.719, 3.698, 16.029], [2.29, 3.777, 18.353], [5.595, 9.552, 21.831], [1.937, 0.744, 12.423], [2.492, 9.154, 17.717], [0.487, 4.711, 18.035], [8.995, 7.662, 19.178], [5.614, 2.52, 20.743], [2.092, 7.883, 22.972], [0.044, 5.503, 13.815], [5.478, 5.676, 15.009], [0.299, 8.895, 19.265], [9.099, 6.976, 21.165], [9.089, 9.547, 21.846], [2.021, 7.723, 19.164], [3.484, 0.706, 16.713], [9.188, 8.897, 15.98], [6.142, 9.492, 12.887], [7.59, 1.544, 14.315], [9.993, 7.355, 16.751], [8.35, 5.201, 15.12], [2.235, 7.578, 15.264], [1.743, 0.773, 14.541], [1.415, 8.728, 10.516], [2.466, 2.369, 16.958], [10.46, 1.27, 15.167], [7.143, 6.492, 14.865], [0.632, 6.569, 15.34], [5.586, 1.239, 14.305], [4.272, 7.346, 15.452], [7.388, 8.798, 19.766], [8.683, 9.114, 12.39], [5.042, 3.824, 12.854], [8.902, 1.498, 18.662], [6.893, 2.922, 15.829]]}, "structure_after_r2SCAN": {"cell_angstrom": [10.5, 10.5, 29.0], "elements": "Si O Si O O O O Si Si Si O Si Si O O O O O Si O O O Si Si O O Si O O Si Si O Si O O O O O Si O O Si O O O O O Si Si O O O O Si Si O O O O O O Si Si O O O O Si O Si O O O Hf Hf O Hf Hf O Hf Hf O O O O O O O O O Hf Hf Hf O O O O O O O Hf Hf Hf Hf O O O O Hf O O O Hf O O Hf O O O O O Hf O O O O O Hf O O O O Hf O Hf Hf Hf Hf O O O O O Hf O Ti O Mg O O O O Mg Mg Ti Ti Ti O Mg O O O O O", "tags": "11111001000011011001110101010110000100111000010100101100000111001011101122211121121121111122211112121112121211111212221211212212111211111211122111111111111111111111", "positions_angstrom": [[6.362, 6.566, 9.94], [9.713, 2.857, 14.46], [1.079, 3.544, 10.785], [0.549, 1.854, 16.651], [7.015, 0.71, 9.62], [4.228, 0.771, 6.255], [3.615, 0.023, 8.61], [10.382, 6.141, 10.389], [8.544, 1.323, 6.371], [1.654, 8.799, 6.875], [7.317, 7.693, 6.352], [6.32, 3.353, 6.407], [8.54, 3.978, 11.115], [7.726, 3.216, 9.973], [10.498, 6.438, 8.796], [8.955, 5.402, 10.509], [10.363, 7.526, 11.228], [3.289, 8.769, 6.706], [4.272, 9.977, 7.225], [7.008, 7.83, 10.729], [1.111, 9.273, 12.392], [8.328, 4.176, 12.695], [1.027, 1.058, 6.086], [6.518, 2.266, 9.434], [3.034, 5.487, 8.272], [5.242, 2.745, 10.313], [7.544, 6.204, 6.995], [3.699, 4.898, 10.718], [8.376, 9.32, 8.235], [5.036, 4.115, 11.189], [5.003, 10.237, 13.5], [3.107, 3.1, 7.381], [0.102, 6.146, 7.216], [7.594, 2.522, 5.822], [7.888, 10.376, 5.955], [10.147, 8.001, 14.164], [9.104, 5.886, 6.688], [1.35, 9.315, 8.417], [9.376, 1.33, 11.682], [9.552, 0.321, 10.367], [7.949, 1.566, 12.248], [2.081, 4.222, 7.916], [1.308, 1.248, 7.692], [0.946, 4.78, 6.909], [2.177, 1.953, 5.308], [9.957, 2.916, 11.054], [8.712, 1.345, 8.015], [7.27, 8.378, 12.232], [7.343, 9.203, 6.955], [6.665, 4.953, 6.414], [3.817, 0.109, 12.472], [1.139, 9.95, 5.828], [0.34, 5.937, 19.073], [3.451, 6.173, 9.703], [8.544, 0.18, 9.139], [5.803, 9.532, 7.347], [6.145, 2.661, 7.886], [0.892, 7.412, 6.567], [7.179, 6.339, 8.574], [6.253, 5.209, 10.866], [1.367, 3.491, 9.2], [10.224, 8.46, 12.614], [2.012, 0.276, 8.803], [4.918, 3.121, 5.57], [0.904, 5.106, 11.087], [10.025, 1.533, 5.726], [1.725, 0.326, 10.351], [9.336, 4.381, 14.014], [4.864, 6.941, 9.491], [3.613, 2.255, 6.081], [2.384, 7.194, 10.21], [7.216, 7.049, 13.155], [2.222, 9.3, 21.481], [9.228, 7.629, 22.611], [0.489, 5.192, 21.002], [0.471, 3.297, 19.816], [9.239, 2.266, 20.404], [7.395, 3.143, 17.537], [9.238, 4.203, 21.508], [3.957, 4.919, 17.326], [5.681, 7.443, 18.787], [7.479, 6.384, 22.739], [10.462, 0.992, 12.787], [7.484, 0.766, 20.272], [5.726, 1.237, 22.185], [0.516, 9.878, 16.097], [8.972, 9.38, 17.559], [5.808, 4.244, 17.557], [0.772, 4.71, 15.789], [1.994, 2.688, 11.747], [3.969, -0.099, 22.018], [7.47, -0.099, 22.029], [5.726, 7.637, 22.604], [3.92, 8.43, 19.364], [4.022, 3.222, 20.056], [4.044, 5.842, 19.132], [2.145, 0.936, 18.575], [3.981, 8.823, 23.321], [8.911, 0.162, 15.044], [9.229, 1.233, 22.201], [0.245, 0.175, 18.115], [2.483, 9.566, 15.483], [3.92, 10.219, 18.282], [3.989, 5.196, 21.001], [4.904, 6.828, 16.987], [2.228, 1.237, 22.183], [7.532, 6.084, 18.99], [2.217, 6.73, 20.804], [5.336, 3.332, 14.635], [4.149, 0.712, 20.135], [6.142, 1.566, 18.323], [5.725, 9.398, 17.82], [2.272, 2.273, 20.24], [5.739, 4.209, 21.498], [9.172, 3.981, 17.678], [0.468, -0.101, 22.028], [5.719, 6.729, 20.798], [3.978, 6.382, 22.742], [4.352, 9.108, 14.523], [0.474, 8.819, 23.329], [2.166, 6.097, 17.304], [7.386, -0.135, 18.46], [7.468, 8.822, 23.33], [7.602, 7.973, 15.677], [2.238, 4.207, 21.5], [0.479, 6.378, 22.748], [7.493, 3.302, 19.848], [7.494, 5.193, 21.001], [0.269, 0.763, 20.185], [3.749, 3.48, 15.728], [2.454, 3.554, 18.053], [5.727, 9.302, 21.469], [1.992, 0.776, 12.364], [2.606, 8.891, 17.358], [0.603, 4.391, 17.716], [9.151, 7.415, 18.799], [5.739, 2.274, 20.405], [2.225, 7.632, 22.61], [-0.063, 5.51, 13.664], [5.482, 5.526, 14.798], [0.461, 8.646, 18.968], [9.231, 6.726, 20.803], [9.222, 9.296, 21.484], [2.152, 7.442, 18.788], [3.603, 0.479, 16.419], [9.255, 8.809, 15.758], [6.224, 9.487, 12.723], [7.576, 1.336, 14.155], [10.048, 7.2, 16.604], [8.326, 5.116, 15.091], [2.255, 7.455, 14.948], [1.835, 0.814, 14.431], [1.454, 8.74, 10.497], [2.574, 2.13, 16.645], [10.497, 1.228, 15.005], [7.118, 6.404, 14.831], [0.695, 6.421, 15.233], [5.571, 1.126, 14.142], [4.241, 7.182, 15.146], [7.503, 8.552, 19.378], [8.74, 9.085, 12.34], [5.028, 3.7, 12.728], [8.995, 1.325, 18.367], [7.04, 2.722, 15.56]]}, "run_times": ["melt and quench of 2 cells with the learned potential PET-MAD, 64 runs (164 atoms): 3,174 to 5,339 s each on 4 vCPUs (AMD EPYC, Intel Xeon).", "r²SCAN relaxation, 128 runs (164 atoms): 105 to 850 s each on 16 vCPUs (AMD EPYC, Intel Xeon).", "HSE06 single point, 4 runs (164 atoms): 424 to 1,184 s each on 16 vCPUs (AMD EPYC, Intel Xeon)."]}